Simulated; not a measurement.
{"formula": "Sr6Zn5In", "space_group": "Cmmm", "property": "Bader charges", "method": {"name": "r²SCAN, with Bader's analysis of the density", "program": "our DFT code", "known_error": "In our tests on over 100 crystals, our DFT code's and VASP's mean charges of an element differed by 0.01 e in the median, and by about 0.3 e at most, in perchlorates, where our DFT code's match a calculation with all the electrons."}, "notes": ["Sites are numbered by element in the order of the structure's list, and are given only where an element's atoms differ by 0.05 e or more.", "A Bader charge is not an oxidation state: in a salt it's usually smaller, and in an alloy it also counts how the atoms share the space.", "Our own script averages the atoms' charges, and gives any maximum of the density on a bond between two like atoms of a non-metal or metalloid to those atoms.", "Electrons between the atoms, as in an electride, count as an atom's unless the density has a maximum there."], "values": {"mean_charges_e": {"Sr": 1.24, "Zn": -1.2, "In": -1.48}, "charges_of_unlike_sites_e": {"Zn1": -1.15, "Zn2": -1.27, "Zn3": -1.14}, "mean_basin_volumes_Å3": {"Sr": 22.1, "Zn": 36.9, "In": 44.4}}, "structure": {"cell": {"a": 5.512, "b": 16.554, "c": 7.921}, "sites": [["Sr", "4k", 0, 0, 0.2417], ["Sr", "8n", 0, 0.3311, 0.2468], ["Zn", "2b", 0.5, 0, 0], ["Zn", "4i", 0, 0.1672, 0], ["Zn", "4j", 0, 0.1602, 0.5], ["In", "2c", 0.5, 0, 0.5]], "relaxed_in": "r²SCAN", "starting_structure": "a calculated one from the Alexandria database"}, "ground_state": {"method": "r²SCAN", "program": "our DFT code", "energy_above_hull_meV_per_atom": 46, "magnetic_order": "none"}, "run_times": {"this_property": ["Our DFT code, r²SCAN single point with Bader charges (12 atoms, 300 k-points): 9 s on 16 vCPUs (AMD EPYC)."]}}